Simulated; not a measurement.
{"formula": "AgAuF6", "space_group": "R-3", "property": "band gap under pressure", "method": {"name": "r²SCAN, from cells of slightly less and more volume with the shape and atoms relaxed, at 0 K", "program": "dft", "known_error": "In our tests of r²SCAN on nine mostly stiff crystals without moments, the gap's dE/d ln V was on average 1.0 eV from the measured one and its dE/dP 7 meV per GPa, though a soft crystal's error per GPa can be many times that."}, "notes": ["The slopes leave out spin–orbit coupling, which can change them.", "The remaining notes are on the crystal's structure and ground state.", "r²SCAN puts Cu's and Ag's filled d levels too high, so such a compound's gap is typically 1 to 2 eV too narrow, and can close."], "caution": "Some of these results are doubtful; see the notes after them.", "structure": {"cell": {"a": 5.664, "c": 14.55}, "sites": [["Ag", "3a", 0, 0, 0], ["Au", "3b", 0, 0, 0.5], ["F", "18f", 0.023, 0.4284, 0.2445]], "relaxed_in": "r²SCAN", "starting_structure": "a calculated one from the Alexandria database"}, "values": {"gap_slope_with_pressure_meV_per_GPa": 108, "gap_slope_with_log_volume_eV": -0.68, "least_direct_gap_slope_with_log_volume_eV": 0.85, "hydrostatic_bulk_modulus_GPa": 6.3}, "ground_state": {"method": "r²SCAN", "program": "dft", "energy_above_hull_meV_per_atom": 0, "band_gap_eV": 0.79, "band_gap_with_spin_orbit_eV": 0.8, "magnetic_order": "none"}, "notes_on_the_results": {"notes": ["With 2% less and more volume (steps of 0.02 in ln V), and the shape and atoms relaxed, the pressure changes by +0.10 and −0.15 GPa, which is a bulk modulus of 6.3 GPa. Each 1% of volume changes a by 0.64% and c by −0.29%.", "The r²SCAN gap changes by +13 meV when squeezed and by −14 meV when stretched, so dE/d ln V is −0.68 eV and dE/dP is 108.4 meV per GPa.", "The least direct gap changes by −16 meV when squeezed and by +18 meV when stretched, so its dE/d ln V is 0.85 eV and its dE/dP is −136.0 meV per GPa.", "A slope of under 1 eV in the volume is within the method's error, so even its sign is unsure."]}, "run_times": {"this_property": ["r²SCAN relaxation in a fixed cell, 7 runs (8 atoms, 7×7×7 k-mesh): from 5 s (1 step) to 12 s (3 steps) on 16 vCPUs (AMD EPYC), summing to 62 s.", "r²SCAN single point with band energies, 3 runs (8 atoms): from 9 s (196 k-points, bands at 46 k-points) to 13 s (6×6×6 k-mesh, bands at 56 k-points) on 4 vCPUs (AMD EPYC), summing to 32 s.", "Together these used 19 vCPU-minutes."]}}